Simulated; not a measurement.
{"formula": "Tl2VCl6", "space_group": "I4/mmm", "property": "orbital make-up of the electronic states", "method": {"name": "r²SCAN+U+rVV10 (U = 1 eV on V), with Löwdin's projections of the states", "program": "our DFT code", "known_error": "In our tests on eleven compounds of Cr to Ni, VASP's U, which acts on other orbitals than our DFT code's, gave the d states 1 to 9 points more of the valence edge, in one made the lowest empty state another band's, and moved the d states' centre up by up to 0.4 eV and the anion's p down by up to 0.6 in the five where those were compared, while another choice of orbitals often changes a share by 10 to 60% of itself."}, "notes": ["Our DFT code projects the states on free atoms' orbitals, made orthogonal by Löwdin's method, and our own script averages over energy, so counts and shares are approximate.", "A shell's centre is the mean energy of the middle 80% of its filled states, over all its element's atoms, and its marks are the means around their 10% and 90% points. Its count includes its share of the bonds, so a formally empty shell has one too.", "Energies are from the valence-band top, and states are counted down to −17 eV. A shell may have gaps between its marks, so its centre is a mean and needn't be a level. Weight in a distant band can pull a mark far out, and the centre too.", "The U lowers the filled states of the shell that it acts on and raises the empty ones, so these figures depend on its size.", "The shares of the highest filled and the lowest empty state are means over any states that are degenerate with them. Those within 0.3 eV can differ, since a flatter band nearby can outweigh that state.", "The rest of the states lies in shells that aren't named, such as most elements' outer s, or in no orbital, as between the atoms. Most metals' empty p shells aren't projected on, so their neighbours' counts and shares take in part of that weight.", "These states are calculated without spin–orbit coupling, which would split Tl 6p.", "The remaining notes are on the crystal's structure and ground state.", "The ground state leaves out spin–orbit coupling, which may narrow or close its gap.", "In our tests on five chlorides and bromides, the gap in r²SCAN with a U was up to 1.5 eV too narrow.", "r²SCAN+U+rVV10 can choose the wrong magnetic order, or give one to a crystal that really has none.", "A U can give moments to a compound with one d electron that really has none, as it does the metal SrVO₃, and VO₂, whose ions really pair."], "caution": "The crystal's structure or ground state is in some doubt; see the notes after the results.", "values": {"filled_shells": {"Tl 6s": {"electrons_per_atom": 2.0, "centre_eV": -2.99, "lower_mark_eV": -4.6, "upper_mark_eV": -0.7}, "Tl 6p": {"electrons_per_atom": 0.7, "centre_eV": null, "lower_mark_eV": null, "upper_mark_eV": -1.2}, "V 3d": {"electrons_per_atom": 3.3, "centre_eV": -2.77, "lower_mark_eV": null, "upper_mark_eV": -0.3}, "Cl 3p": {"electrons_per_atom": 5.4, "centre_eV": -2.15, "lower_mark_eV": -4.0, "upper_mark_eV": -0.8}}, "shares_within_0.3_eV_of_the_valence_band_top_percent": {"V 3d": 49, "Cl 3p": 41, "Tl 6s": 7, "Tl 6p": 2, "the rest": 1}, "shares_within_0.3_eV_of_the_conduction_band_bottom_percent": {"V 3d": 77, "Cl 3p": 19, "Tl 6p": 3, "Tl 6s": 1, "the rest": 1}, "shares_of_the_highest_filled_state_percent": {"V 3d": 46, "Cl 3p": 44, "Tl 6s": 8, "Tl 6p": 1, "the rest": 1}, "shares_of_the_lowest_empty_state_percent": {"V 3d": 84, "Cl 3p": 10, "Tl 6p": 5, "the rest": 1}, "other_spins_edge_below_the_valence_band_top_eV": 0.29, "other_spins_edge_above_the_conduction_band_bottom_eV": 0.81, "top_and_bottom_have_opposite_spins": false}, "structure": {"cell": {"a": 6.87, "c": 9.522}, "sites": [["Tl", "4d", 0, 0.5, 0.25], ["V", "2a", 0, 0, 0], ["Cl", "4e", 0, 0, 0.2412], ["Cl", "8h", 0.2387, 0.2387, 0]], "relaxed_in": "r²SCAN+U+rVV10 (U = 1 eV on V)", "starting_structure": "a calculated one from the Alexandria database"}, "ground_state": {"method": "r²SCAN+U+rVV10", "program": "our DFT code", "energy_above_hull_meV_per_atom": 0, "magnetic_order": "ferromagnetic", "kind_of_order_is_decided_in_this_method": false}, "notes_on_the_results": {"notes": ["Part of Tl 6p lies far down, among the s bands, which pull its lower mark down to −14.8 eV, and can pull its centre too, which comes out at −5.48 eV, so neither is given as a value.", "Part of V 3d lies far down, among the s bands, which pull its lower mark down to −6.3 eV, so that isn't given as a value.", "The remaining notes are on the crystal's structure and ground state.", "The crystal's relaxation began in space group P2_1/c with 18 atoms in the primitive cell, and ended within 0.03 Å of the higher symmetry of space group I4/mmm.", "The magnetic order is undecided, since the lowest states are too close to rank with confidence.", "The gap depends on the order: in r²SCAN+U+rVV10 and on the same k-points, another state, with opposed spins and no net moment, has a gap that is 0.19 eV wider.", "The electrons with a U may settle in several states, and this is the lowest that a search found in this cell."]}, "run_times": {"this_property": ["Our DFT code, r²SCAN+U+rVV10 single point with density of states (18 atoms, 96 k-points, 1,960-point k-mesh for the density of states, spin-polarised): 7.5 min on 16 vCPUs (Intel Xeon)."]}}